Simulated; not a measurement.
{"formula": "Cs2NpSnS4", "space_group": "P2/m", "property": "refractive index and optical absorption", "method": {"name": "r²SCAN+rVV10 by independent particles, moved to HSE06's gap, without excitons, local fields, phonons or spin–orbit coupling", "program": "dft", "known_error": "We have no test on magnets, and in our tests on 54 other crystals with direct gaps over 1.2 eV, it missed the refractive index measured below the gap by 3% on average."}, "notes": ["In a magnet one shift for all transitions is crude, and those within an ion's own shell, which colour many such crystals, are missing. With Np, spin–orbit coupling could lower the edge by anything from almost nothing to about 1.2 eV, and no value from this spectrum is corrected for that. If p, d or f levels of Np form a band edge, spin–orbit coupling mixes them, which can brighten a weak or forbidden transition, though not one that parity forbids, and can shrink the spread between polarisations. r²SCAN+rVV10 misplaces the f levels of Np, so the transitions from or to them are unreliable.", "Spin–orbit coupling, which is left out, splits a partly filled f shell, and may change the gap and this spectrum markedly.", "The onsets share the error of HSE06's gap. We have no test on such magnets, and in our tests on four magnetic dioxides of actinides HSE06 missed the measured gap by 0.3 eV on average.", "The remaining notes are on the crystal's structure and ground state.", "A partly filled 5f shell has several states in r²SCAN, and a calculation can end in one that is up to 0.1 eV per atom above the lowest, with another gap and another ranking of the magnetic orders.", "The ground state's moments on neptunium are the spins alone, without the orbital moments that spin–orbit coupling brings. The real moments on neptunium, and their order, may be quite different, or they may vanish.", "r²SCAN puts the filled 5f levels of neptunium too high and the empty ones too low, so the real gap may be much wider than r²SCAN's.", "r²SCAN+rVV10 can choose the wrong magnetic order, or give one to a crystal that really has none."], "caution": "Some of these results are doubtful; see the notes after them.", "structure": {"cell": {"a": 7.315, "b": 4.149, "c": 8.224, "beta": 106.35}, "sites": [["Cs", "1a", 0, 0, 0], ["Cs", "1e", 0.5, 0.5, 0], ["Np", "1f", 0, 0.5, 0.5], ["Sn", "1g", 0.5, 0, 0.5], ["S", "2m", 0.2135, 0, 0.6816], ["S", "2n", 0.2497, 0.5, 0.3173]], "relaxed_in": "r²SCAN+rVV10", "starting_structure": "a calculated one from the Alexandria database"}, "values": {"refractive_index_at_long_wavelengths": 2.55, "electronic_permittivity": 6.48, "refractive_index_at_589_nm": 2.61, "refractive_index_at_589_nm_by_polarisation": {"at 31° from c": 2.45, "along b": 2.64, "at 15° from a": 2.75}, "birefringence_at_long_wavelengths": 0.411, "birefringence_at_589_nm": 0.3, "abbe_number": null, "onset_of_direct_absorption_at_1_per_μm_eV": 1.36, "onset_above_band_gap_eV": 0.07, "onset_of_direct_absorption_at_10_per_μm_eV": 3.16, "direct_absorption_at_589_nm_per_μm": 5.0, "efficiency_of_an_ideal_solar_cell_0.5_μm_thick_by_direct_absorption_percent": 30.8}, "ground_state": {"method": "r²SCAN+rVV10", "program": "dft", "energy_above_hull_meV_per_atom": 48, "magnetic_order": "antiferromagnetic"}, "notes_on_the_results": {"notes": ["Every transition is moved up by 0.55 eV, which makes the least direct gap 1.36 eV, as in HSE06. The band gap in HSE06 is 1.28 eV, and without phonons nothing is absorbed between the two.", "The transition across r²SCAN+rVV10's least direct gap is forbidden or nearly so: its Kane energy 2|p|²/m is under 0.01 eV. The first transition at that point whose mean Kane energy is 1 eV or more lies 2.22 eV higher.", "Some polarisation reaches 1 per μm at 1.36 eV, and at 2.47 eV all of them do, a spread of 1.11 eV. The first polarisation lies along b and the last perpendicular to the ab plane, 90° apart.", "Up to 8 eV, the mean ε₂, smoothed by 0.1 eV, has peaks of 1.9 at 1.5 eV, 6.8 at 4.1 eV, 7.9 at 4.9 eV and 7.7 at 5.9 eV.", "Light of 589 nm lies above the direct gap, so the index there is the real part of a complex one, which we haven't tested and which can change fast with the wavelength. The mean index rises by 0.1040 from 656 to 486 nm, for an Abbe number of 15.5, which doesn't count, since the crystal absorbs at or near those wavelengths.", "Sunlight (AM1.5G) offers 36.2 mA/cm² above the band gap of 1.28 eV, of which a film 500 nm thick on a mirror, with no reflection at its front, absorbs 33.9 by direct transitions. With only the radiative loss of a perfect absorber with that gap, a film's efficiency would be 30.8%."]}, "run_times": {"this_property": ["HSE06 single point with band energies, 2 runs (16 atoms, 18 k-points, bands at 7 k-points, spin-polarised): 14 to 15 min each on 16 vCPUs (Intel Xeon).", "PBEsol+U single point, 2 runs (16 atoms, 6 k-points, spin-polarised): 27 to 29 s each on 4 vCPUs (Intel Xeon).", "PBEsol+U search for the lowest filling of the orbitals (16 atoms, 6 k-points, spin-polarised, light settings): 3.0 min on 4 vCPUs (Intel Xeon).", "r²SCAN+rVV10 single point with independent-particle optics, 2 runs (16 atoms, 84 k-points, spin-polarised): 98 s (1 k-point for the optics, 50 empty bands) and 10 min (108 empty bands, k·p interpolation between the k-points) on 16 vCPUs.", "Together these used 11 vCPU-hours."]}}